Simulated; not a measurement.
{"formula": "Sc2(SO3)3", "space_group": "P6_3/m", "property": "relaxed structure and formation energy", "method": {"name": "r²SCAN", "program": "dft", "known_error": "On oxides and halides in our tests, it missed measured formation enthalpies by 0.07 eV per atom and volumes by 1% on average. Its competing phases and elements may have used any of our builds. Put on one zero, their energies agreed within 0.13 meV per atom in nine of ten, but about one magnetic run in fifty ended in another state."}, "notes": ["A learned potential took the relaxation's first steps, and DFT finished it. No distortion of lower symmetry was looked for, except any that an order of spins or orbitals brings, so the crystal may be unstable against one.", "The hull is built from a list of measured and predicted phases of these elements, in the same method. Most of those were relaxed by a learned potential and then loosely by DFT, which in a few left the potential's cell as it was.", "In our tests the cohesive energies of 22 transition metals missed by 0.4 eV per atom on average, and a compound carries its elements' errors in proportion.", "A label such as O1 counts that element's sites, in the structure's order.", "Our list of phases has no other structure of this formula, so none was compared.", "The gap in r²SCAN is typically 20 to 30% too narrow, by our tests."], "values": {"formation_energy_eV_per_atom": -2.171, "energy_above_hull_meV_per_atom": 107, "cohesive_energy_eV_per_atom": 5.21, "band_gap_eV": 3.84, "gap_is_direct": false, "least_direct_gap_eV": 3.95, "density_g_per_cm3": 2.56, "volume_Å3_per_atom": 15.3, "magnetic_order": "none", "dimensions_of_bonding": 3, "is_polar": false, "nearest_neighbours_Å": {"S–O": 1.52, "Sc–O": 2.02}, "neighbours": {"Sc": "6 O (3 at 2.02 and 3 at 2.19 Å) [ScO₆ octahedron, angles 74 to 97°]", "S": "3 O (2 at 1.52 and 1 at 1.58 Å)", "O1": "1 S at 1.58 Å and 2 Sc at 2.19 Å", "O2": "1 S at 1.52 Å and 1 Sc at 2.02 Å (S–O–Sc 154°)"}, "shortest_distances_of_other_pairs_Å": {"Sc–Sc": 3.15}, "lowest_mixture_of_other_formulas": [{"formula": "Sc2(SO4)3", "space_group": "R-3c", "share_of_atoms": 0.809, "formation_energy_eV_per_atom": -2.247, "structure_is_from": "the Materials Project"}, {"formula": "Sc2O3", "space_group": "Ia-3", "share_of_atoms": 0.119, "formation_energy_eV_per_atom": -3.857, "structure_is_from": "the Materials Project"}, {"formula": "S", "share_of_atoms": 0.071}], "energy_above_that_mixture_meV_per_atom": 107}, "structure": {"cell": {"a": 8.07, "c": 7.599}, "sites": [["Sc", "4f", "1/3", "2/3", 0.0425], ["S", "6h", 0.3162, 0.0345, 0.25], ["O", "6h", 0.1306, 0.4973, 0.25], ["O", "12i", 0.1516, 0.7259, 0.5903]], "relaxed_in": "r²SCAN", "before_relaxation": {"source": "a guess, made by putting other elements into another crystal's structure, and relaxing or resizing it with learned potentials", "space_group": "P6_3/m", "cell": {"a": 8.094, "c": 7.556}, "sites": [["Sc", "4f", "1/3", "2/3", 0.0417], ["S", "6h", 0.3112, 0.0343, 0.25], ["O", "6h", 0.1368, 0.4898, 0.25], ["O", "12i", 0.1485, 0.7253, 0.589]]}}, "notes_on_the_results": {"notes": ["Through its 6 O, Sc shares a face with 1 Sc, and corners with 6 S. Through its 3 O, S shares corners with 4 Sc.", "The formation energy is relative to hcp Sc (ferromagnetic in r²SCAN, unlike the real metal; the moments lower that metal by about 40 meV per Sc atom), orthorhombic S₈ and O₂ molecules.", "The relaxed crystal is itself among the listed phases, one built by analogy with a form of Sc₂Se₃O₉.", "No moments survive from a start with parallel spins.", "The band gap is indirect, from a point near k = (0.4, 0.2, 0) to Γ. The least direct gap lies at a point near k = (0.2, 0.13, 0). Here k is in the reciprocal axes of the conventional cell."]}, "run_times": {"relaxation_and_ground_state": ["The learned potential PET-MAD, first guess at the structure, which DFT may not use (28 atoms): 23 s on 4 vCPUs (AMD EPYC).", "r²SCAN single point (28 atoms, 3×3×3 k-mesh, spin-polarised): 18 s on 4 vCPUs (AMD EPYC).", "r²SCAN single point (28 atoms, 5×5×5 k-mesh): 7 s on 16 vCPUs (AMD EPYC).", "r²SCAN relaxation (28 atoms, 3×3×3 k-mesh, 7 steps): 9 s on 16 vCPUs (AMD EPYC).", "r²SCAN single point with band energies, 2 runs (28 atoms, 3×3×3 k-mesh): 9 s (bands at 40 k-points) and 11 s (bands at 48 k-points) on 16 vCPUs (AMD EPYC).", "Together these used 12 vCPU-minutes."]}}